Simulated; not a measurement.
{"formula": "Ce6SbS12", "space_group": "R-3", "property": "electric field gradients and quadrupole couplings", "method": {"name": "r²SCAN+rVV10", "program": "dft", "known_error": "In our tests on 74 crystals, none a known magnet or with a U, 83 quadrupole couplings lay typically 10% from the measured ones, but small ones can be far off, and in four salts with nearly degenerate d orbitals Fe's Mössbauer splittings were mostly 1.6 to 3 times too large."}, "notes": ["The gradients are for atoms at rest. Vzz is the tensor's principal value of largest size. A coupling is the size of eQVzz/h, for the isotope's tabulated quadrupole moment Q (Stone, IAEA, INDC(NDS)-0833, 2021). A site's number counts its element's sites in the structure's order.", "Spin–orbit coupling is left out, which can move the gradients at and beside Ce and Sb. In our tests it moved some heavy elements' by next to nothing, and Bi's in Bi₂Se₃ by over half.", "The gradients are those of the magnetic state, whose order, uneven filling of the orbitals or slight distortion can give a site a gradient or an asymmetry that the structure's symmetry forbids. Where it makes a site's atoms differ, the largest is given. An NQR line leaves out the hyperfine field of that order, which would split it.", "The remaining notes are on the crystal's structure and ground state.", "r²SCAN leaves the 4f electron of trivalent Ce at the Fermi level, which can make an insulator a metal. A partly filled 4f shell has several states in r²SCAN, and a calculation can end in one that is up to 0.1 eV per atom above the lowest.", "r²SCAN+rVV10 can give a metal moments that are too large, or that the real one lacks, and can choose the wrong order."], "caution": "Some of these results are doubtful; see the notes after them.", "values": {"sites": {"Ce": {"Vzz_1e21_V_per_m2": null}, "Sb": {"Vzz_1e21_V_per_m2": 0.72, "asymmetry": 0.06, "Vzz_axis": "along c", "isotope": "121Sb", "quadrupole_coupling_size_MHz": 9.43, "highest_NQR_line_MHz": 2.83}, "S1": {"Vzz_1e21_V_per_m2": 1.48, "asymmetry": 0.92, "isotope": "33S", "quadrupole_coupling_size_MHz": 2.49, "highest_NQR_line_MHz": 1.41}, "S2": {"Vzz_1e21_V_per_m2": 9.53, "asymmetry": 0.08, "isotope": "33S", "quadrupole_coupling_size_MHz": 16.0, "highest_NQR_line_MHz": 8.01}}}, "structure": {"cell": {"a": 12.15, "c": 11.392}, "sites": [["Ce", "18f", 0.0493, 0.2683, 0.6446], ["Sb", "3a", 0, 0, 0], ["S", "18f", 0.0342, 0.2193, 0.3971], ["S", "18f", 0.0561, 0.2059, 0.887]], "relaxed_in": "r²SCAN+rVV10", "starting_structure": "a calculated one from the Alexandria database"}, "ground_state": {"method": "r²SCAN+rVV10", "program": "dft", "energy_above_hull_meV_per_atom": 48, "magnetic_order": "antiferromagnetic", "kind_of_order_is_decided_in_this_method": false}, "notes_on_the_results": {"notes": ["In 10²¹ V/m², Vzz comes out as −5.5 (asymmetry 0.62) at Ce. That isn't given as a value, since the f shell may be partly filled, and this calculation can't be relied on for which of its orbitals are filled.", "By Löwdin's projections, Sb's p orbital along the axis of Vzz holds 0.78 electrons, and the two across it 0.77 each on average. These counts move charge from anions to cations, so they compare only between sites with like neighbours, and to about 0.03 electron. In our tests an imbalance of under 0.2 electron followed the gradient poorly.", "At S1 and S2, a coarser mesh of k-points may change the gradient by up to a quarter, or by 0.04 × 10²¹ V/m² where it is small.", "Where the asymmetry is near 1, Vzz's sign and axis say little.", "The remaining notes are on the crystal's structure and ground state.", "The magnetic order is undecided, since the lowest states are too close to rank with confidence."]}, "run_times": {"this_property": ["r²SCAN+rVV10 single point with electric field gradients, with its SCF unconverged (38 atoms, 140 k-points, spin-polarised): 39 min on 16 vCPUs (Intel Xeon).", "r²SCAN+rVV10 single point with electric field gradients (38 atoms, 140 k-points, spin-polarised): 2.8 h on 32 vCPUs (Intel Xeon).", "r²SCAN+rVV10 single point with electric field gradients (38 atoms, 60 k-points, spin-polarised): 20 min on 16 vCPUs (Intel Xeon).", "r²SCAN+rVV10 single point, with its SCF unconverged (38 atoms, 88 k-points, spin-polarised): 23 min on 16 vCPUs (Intel Xeon).", "r²SCAN+rVV10 single point (38 atoms, 88 k-points, spin-polarised): 25 min on 32 vCPUs (AMD EPYC).", "Together these used 125 vCPU-hours."]}}